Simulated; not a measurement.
{"formula": "Rb2LiBO3", "space_group": "C2", "property": "Bader charges", "method": {"name": "r²SCAN, with Bader's analysis of the density", "program": "our DFT code", "known_error": "In our tests on over 100 crystals, our DFT code's and VASP's mean charges of an element differed by 0.01 e in the median, and by about 0.3 e at most, in perchlorates, where our DFT code's match a calculation with all the electrons."}, "notes": ["A Bader charge is not an oxidation state: in a salt it's usually smaller, and in an alloy it also counts how the atoms share the space.", "Our own script averages the atoms' charges, and gives any maximum of the density on a bond between two like atoms of a non-metal or metalloid to those atoms.", "The remaining notes are on the crystal's structure and ground state.", "The gap in r²SCAN is typically 20 to 30% too narrow, by our tests."], "structure": {"cell": {"a": 9.03, "b": 6.162, "c": 7.759, "beta": 102.47}, "sites": [["Rb", "2a", 0, 0, 0], ["Rb", "2b", 0, 0.1717, 0.5], ["Rb", "4c", 0.1742, 0.6702, 0.6815], ["Li", "4c", 0.1343, 0.4153, 0.9705], ["B", "4c", 0.1511, 0.6391, 0.2132], ["O", "4c", 0.0662, 0.4462, 0.1962], ["O", "4c", 0.1401, 0.7938, 0.3369], ["O", "4c", 0.2421, 0.6722, 0.0903]], "relaxed_in": "r²SCAN", "starting_structure": "a calculated one from the Open Quantum Materials Database"}, "values": {"mean_charges_e": {"Rb": 0.84, "Li": 0.89, "B": 2.37, "O": -1.64}, "mean_basin_volumes_Å3": {"Rb": 24.1, "Li": 3.0, "B": 1.7, "O": 17.5}}, "ground_state": {"method": "r²SCAN", "program": "our DFT code", "energy_above_hull_meV_per_atom": 0, "magnetic_order": "none"}, "run_times": {"this_property": ["Our DFT code, r²SCAN single point with Bader charges (14 atoms, 192 k-points): 26 s on 4 vCPUs (Intel Xeon)."]}}